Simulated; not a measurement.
{"property": "core-level binding energies and their shifts (XPS)", "surface": "bare monoclinic HfO₂(-111)", "species": "Cl2 (chlorine), after a reaction on the surface. It is split into Cl (bonded to the surface's O) and Cl (bonded to the surface's Hf). Within the adsorbate 1 Cl–Cl bond opened.", "structure_from": "r²SCAN+rVV10 in our DFT code relaxed it, after a search with a learned potential. That search was for the whole adsorbate and met this product on the way, so other products may lie lower, and the barrier to it wasn't calculated. In that functional it lies at -1.54 eV from the clean slab and the free adsorbate.", "series": ["Core levels of the products of the adsorption of the halogens on bare monoclinic HfO₂(-111), changing the halogen", "Core levels of the products of the adsorption of chlorinating gases on bare monoclinic HfO₂(-111), changing the gas", "Core levels of the products of the adsorption of Cl2 on bare oxides, changing the oxide", "Core levels of the products of the adsorption of Cl2 on monoclinic HfO₂(-111), changing how the surface is ended"], "slab": "The slab was cut from the bulk crystal, with 3 trilayers, of which the lowest is held. Its back is bare and relaxed. Here its cell has 72 O, 36 Hf and 2 Cl in all, on 1.31 nm², which makes 0.76 of the added species per nm².", "definition": "A binding energy is the energy that takes one electron out of that atom's core shell, with the other electrons relaxed and the nuclei held, as in the main line of an X-ray photoelectron spectrum (XPS). It counts from the clean face's vacuum level, with the substrate's own lines held where they are on the clean face, as spectra are aligned in practice. A measured spectrum counts from the sample's Fermi level, and so lies several eV lower, so it's the distances between the lines here, the substrate's included, that compare with one. A shift is this line less the other, so that a positive one is a higher binding energy. Its initial-state part is the change in the depth of the shell's Kohn–Sham level without a hole, and its final-state part is the rest, which is negative where the hole is better screened. Satellites, multiplets and vibrations are left out.", "method": "Plane-wave PAW DFT in VASP 6.6.1, in r²SCAN, HSE06 and PBEsol, all on that one structure, with a cutoff of 450 eV, real-space projectors, Gaussian smearing of 0.05 eV, the Γ point, and the Coulomb kernel cut off across the vacuum. The PAW files are O, Hf_sv_GW and Cl_GW. Each energy is the difference of two self-consistent total energies, with and without the hole (ΔSCF). The hole is spherical and has no spin, and the rest of the core is frozen. The runs have no spin. The electron leaves the slab. Our own classical correction turns the thin slab, with a hole in every cell, into a thick solid with one hole. It treats the hole as a charge in a layered dielectric (after Komsa and Pasquarello, Phys. Rev. Lett. 110, 095505, 2013), whose permittivity is the slab's own answer to a field in r²SCAN. With a hole the bands' fillings are held, with few or no empty bands, so VASP's warnings of too few bands and of their order are expected. The energy is minimised until a step gains under 3 meV, or for at most 16 steps (twice, if those still gain over 30), in PBEsol from the ground state's orbitals, and then in each other functional from the last one's. That aims at the state which grows out of the ground state, though where the hole pulls an empty level down, electrons can drift into it. Charges are Bader's, from critic2, and count the hole's own. They're only a rough guide to a shift, since a hole makes its atom's basin swell, and the border between two atoms of one element moves easily. So a species' gain of Bader electrons overstates what the hole draws from the slab, most of all where its atom is bonded to the surface. A bond here is a distance within about 0.4 Å of the sum of two covalent radii.", "scale": "The calculation gives only differences, so each functional is made to match one measured line of each element, which no shift depends on: Cl 2p3/2 at 207.39 eV in HCl gas (as given by Beach, 1985); Hf 4f7/2 at 14.2 eV from the Fermi level in hafnium (as given by the X-Ray Data Booklet), with HSE06 made to match r²SCAN on HfCl4 gas instead; O 1s at 539.9 eV in H2O gas (as given by Ozaki et al., 2016). ", "known_errors": "Our lab check was on OH, water and small molecules on oxides, half of them on TiO₂. r²SCAN missed 14 measured shifts between two lines of one element in one sample by 0.30 eV on average, or 11% of their mean size (HSE06 by 0.31 eV and PBEsol by 0.29 eV), and by 1.1 at most, and had the right sign in 14 of the 14 of 0.2 eV or more. It missed 4 distances between lines of unlike elements by 0.34 eV on average, or 0.16% (HSE06 by 0.26 eV and PBEsol by 0.53 eV), and by 0.5 at most. That met our own marks. It had no case like this one, with such a species on this sort of substrate, so these values' errors may be larger. A transition metal's own line in a compound is less sure: r²SCAN missed 6 measured shifts of Ti, Cr, Fe and Co between gases by 0.45 eV on average, or 18% (HSE06 by 0.30 eV). The scale of Hf is set in a metallic crystal, and carries over to other materials less well. On such scales r²SCAN's binding energies of gases were off from measurements by -0.1 to +0.1 eV for Sn, -1.2 to -0.3 eV for Ti, -1.1 to -0.3 eV for Cr, +0.3 to +0.4 eV for Fe and +0.2 to +0.9 eV for Co (at most 0.3%), and no other element was tested. A distance between such a line and another element's has that error too, and shifts between like compounds should be surer. On the molecules by which we chose the PAW files, r²SCAN's shifts differed on average from those of all-electron PySCF, whose whole core relaxes, by 0.09 eV for Cl (3%; 7 molecules; 0.03 eV in the final-state part alone), 0.04 eV for Hf (2%; 3 molecules; 0.25 eV in the final-state part alone) and 0.03 eV for O (2%; 8 molecules; 0.05 eV in the final-state part alone). In tests on a few insulators and semiconductors, a line moved by 0.03 eV on average and 0.16 at most with the holes twice as far apart, at the same coverage (21 holes, in PBEsol); by 0.03 eV on average and 0.10 at most with a thicker slab (9 holes, in PBEsol); by 0.01 eV on average and 0.08 at most with a finer k-mesh (15 holes, in PBEsol); by 0.03 eV on average and 0.13 at most with a cutoff of 600 eV and exact projectors (9 holes, in r²SCAN). Between our thin slabs of one compound, the distance of the substrate's own lines from each other varies by up to about 0.4 eV (0.7 in SrTiO₃). No shift of a surface species from a free molecule was checked against measurements, and such a one also has the error of the face's vacuum level. The lines are for this coverage, and include the field of the species in the other cells. In three PBEsol tests outside metals, a quarter of the coverage moved a line by 0.14 to 0.37 eV, or 14 to 27% of the species' change to the vacuum level. A line also depends on its structure: bonds 0.02 Å shorter moved one molecule's Hf 4f by 0.22 eV.", "substrate": {"about": "Its own lines are of a hole on one atom near the clean slab's middle, which is only 4 Å under its outermost atoms, moved by their initial-state shifts to the mean of that element's atoms there.", "binding_energy_eV": {"Hf 4f7/2": {"r²SCAN": 21.57, "HSE06": 21.54, "PBEsol": 21.24}, "O 1s": {"r²SCAN": 535.48, "HSE06": 535.48, "PBEsol": 535.65}}, "standard_deviation_of_those_atoms'_levels_in_r²SCAN_eV": {"Hf": 0.1, "O": 0.33}, "electronic_permittivity_in_the_slab's_middle_in_r²SCAN": 4.5, "change_of_the_vacuum_level_from_the_clean_face's_in_r²SCAN_eV": 0.19}, "lines": [{"line": "Cl 2p3/2", "atom": "Cl1", "which_is": "Cl, bonded to 2 Hf of the surface", "atoms_like_it_with_itself": 1, "bond_lengths_ang": {"surface Hf": [2.55, 2.98]}, "height_over_the_clean_face's_outermost_heavy_atom_ang": 0.9, "binding_energy_eV": {"r²SCAN": 203.45, "HSE06": 203.44, "PBEsol": 203.51}, "shifts": [{"from": "free Cl2's Cl bonded to Cl", "eV": {"r²SCAN": -4.47, "HSE06": -4.45, "PBEsol": -4.4}, "initial-state_part_in_r²SCAN_eV": -2.38, "final-state_part_in_r²SCAN_eV": -2.09}], "in_r²SCAN": {"bader_charge_without_and_with_the_hole_e": [-0.7, 0.03], "species'_gain_of_bader_electrons_with_the_hole": 0.24, "correction_for_the_hole's_images_already_included_eV": 2.39}}, {"line": "Cl 2p3/2", "atom": "Cl2", "which_is": "Cl, bonded to O of the surface", "atoms_like_it_with_itself": 1, "bond_lengths_ang": {"surface O": [1.68]}, "height_over_the_clean_face's_outermost_heavy_atom_ang": 1.2, "doubt": "Its energy was slow to settle, probably as electrons drifted into a level that the hole pulls down. So every functional's value may include some or all of that transfer, and a measured line may be split, or lie higher. ", "binding_energy_eV": {"r²SCAN": 205.9, "HSE06": 206.15, "PBEsol": 205.87}, "shifts": [{"from": "free Cl2's Cl bonded to Cl", "eV": {"r²SCAN": -2.02, "HSE06": -1.75, "PBEsol": -2.04}, "initial-state_part_in_r²SCAN_eV": 0.06, "final-state_part_in_r²SCAN_eV": -2.08}], "in_r²SCAN": {"bader_charge_without_and_with_the_hole_e": [0.17, 0.53], "species'_gain_of_bader_electrons_with_the_hole": 0.61, "correction_for_the_hole's_images_already_included_eV": 2.37}}, {"line": "Hf 4f7/2", "atom": "Hf3", "which_is": "surface Hf bonded to 6 O, and to Cl of the species", "atoms_like_it_with_itself": 2, "bond_lengths_ang": {"O": [2.04, 2.13, 2.14, 2.19, 2.2, 2.21], "species Cl": [2.55]}, "height_over_the_clean_face's_outermost_heavy_atom_ang": -1.3, "binding_energy_eV": {"r²SCAN": 21.72, "HSE06": 21.69, "PBEsol": 21.38}, "shifts": [{"from": "the substrate's own line", "eV": {"r²SCAN": 0.15, "HSE06": 0.15, "PBEsol": 0.14}, "initial-state_part_in_r²SCAN_eV": 0.11, "final-state_part_in_r²SCAN_eV": 0.04}], "in_r²SCAN": {"bader_charge_without_and_with_the_hole_e": [2.62, 2.74], "range_of_the_like_atoms'_initial-state_shifts_from_this_one_eV": [0.0, 0.23], "correction_for_the_hole's_images_already_included_eV": 2.18}}, {"line": "O 1s", "atom": "O4", "which_is": "surface O bonded to 2 Hf, and to Cl of the species", "atoms_like_it_with_itself": 1, "bond_lengths_ang": {"Hf": [2.24, 2.25], "species Cl": [1.68]}, "height_over_the_clean_face's_outermost_heavy_atom_ang": 0.1, "doubt": "Its energy was slow to settle, probably as electrons drifted into a level that the hole pulls down. So every functional's value may include some or all of that transfer, and a measured line may be split, or lie higher. ", "binding_energy_eV": {"r²SCAN": 537.62, "HSE06": 537.7, "PBEsol": 537.64}, "shifts": [{"from": "the substrate's own line", "eV": {"r²SCAN": 2.14, "HSE06": 2.22, "PBEsol": 1.99}, "initial-state_part_in_r²SCAN_eV": 1.63, "final-state_part_in_r²SCAN_eV": 0.51}], "in_r²SCAN": {"bader_charge_without_and_with_the_hole_e": [-0.91, -0.57], "correction_for_the_hole's_images_already_included_eV": 2.33}}], "agreement_of_the_functionals": {"shifts_whose_sign_they_agree_on": 4, "shifts_whose_sign_they_disagree_on": 0, "their_mean_span": "0.15 eV, or 7% of the shifts' mean size"}, "clean_face's_top_atoms'_binding_energies_in_r²SCAN_eV": ["O bonded to 2 Hf, 0.0 Å deep: 534.35", "Hf bonded to 6 O, 1.4 Å deep: 21.67", "O bonded to 3 Hf, 0.5 Å deep: 535.17", "Hf bonded to 7 O, 1.4 Å deep: 21.33", "O bonded to 4 Hf, 2.2 Å deep: 535.37", "O bonded to 3 Hf, 1.0 Å deep: 535.04", "O bonded to 3 Hf, 2.5 Å deep: 535.28"], "structure": {"about": "In Å, with z along the outward normal. The atoms with lines are numbered, and the rest of the species and the slab's nearest atoms follow.", "cell_ang": [[11.87, 0.0, 0.0], [-4.945, 11.033, 0.0], [0.0, 0.0, 20.0]], "atoms": ["Cl1 0.00 0.00 0.00", "Cl2 5.00 0.35 0.34", "Hf3 -0.53 -1.19 -2.19", "O4 4.13 -0.60 -0.73", "O -2.46 -1.70 -1.76", "O -0.15 -3.20 -2.77", "O 0.71 0.35 -3.03", "O -1.75 0.62 -2.40", "O -0.94 -1.30 -4.36", "O 1.55 -1.71 -1.62", "Hf 2.37 0.29 -1.78", "Hf 5.23 -1.52 -2.46", "O 3.47 -0.55 -3.29", "O 3.77 1.87 -1.90", "O 4.00 -3.08 -1.97", "O 1.40 2.21 -1.39", "O 6.97 -1.56 -1.35", "O 6.13 0.44 -2.82", "Hf -0.51 2.24 -2.29", "Hf 0.20 -3.13 -4.87", "Hf -3.69 0.03 -2.07", "Hf 0.35 0.30 -5.14", "Hf 5.71 2.44 -2.31", "Hf 1.95 -3.68 -2.04", "O 1.48 -1.55 -5.08", "O -1.61 3.02 -0.88"]}, "run_times": ["the ground state of a slab in VASP, in PBEsol and then r²SCAN and then HSE06, with its answer to a field (110 atoms): 2,359 s on 16 vCPUs (AMD EPYC).", "a core hole of a slab in VASP, in PBEsol and then r²SCAN and then HSE06, 4 runs (110 atoms): 1,662 to 1,857 s each on 16 vCPUs (AMD EPYC, Intel Xeon)."]}